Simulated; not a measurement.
{"formula": "Rb3Y2ScS6", "space_group": "C2/m", "property": "Bader charges", "method": {"name": "r²SCAN+rVV10, with Bader's analysis of the density", "program": "our DFT code", "known_error": "In our tests on over 100 crystals, our DFT code's and VASP's mean charges of an element differed by 0.01 e in the median, and by about 0.3 e at most, in perchlorates, where our DFT code's match a calculation with all the electrons."}, "notes": ["A Bader charge is not an oxidation state: in a salt it's usually smaller, and in an alloy it also counts how the atoms share the space.", "Our own script averages the atoms' charges, and gives any maximum of the density on a bond between two like atoms of a non-metal or metalloid to those atoms.", "The remaining notes are on the crystal's structure and ground state.", "The gap in r²SCAN+rVV10 is typically 20 to 30% too narrow, by our tests."], "structure": {"cell": {"a": 6.886, "b": 11.926, "c": 7.933, "beta": 106.84}, "sites": [["Rb", "2a", 0, 0, 0], ["Rb", "4g", 0, 0.3309, 0], ["Y", "4h", 0, 0.1665, 0.5], ["Sc", "2d", 0, 0.5, 0.5], ["S", "4i", 0.2428, 0, 0.6914], ["S", "8j", 0.224, 0.3395, 0.6903]], "relaxed_in": "r²SCAN+rVV10", "starting_structure": "a calculated one from the Alexandria database"}, "values": {"mean_charges_e": {"Rb": 0.79, "Y": 2.03, "Sc": 1.91, "S": -1.39}, "mean_basin_volumes_Å3": {"Rb": 26.7, "Y": 14.5, "Sc": 10.5, "S": 32.0}}, "ground_state": {"method": "r²SCAN+rVV10", "program": "our DFT code", "energy_above_hull_meV_per_atom": 8, "magnetic_order": "none"}, "run_times": {"this_property": ["Our DFT code, r²SCAN+rVV10 single point with Bader charges (12 atoms, 160 k-points): 14 s on 16 vCPUs (Intel Xeon)."]}}